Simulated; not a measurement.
{"formula": "Ti4SiP", "space_group": "P4/mcc", "property": "relaxed structure and formation energy", "method": {"name": "r²SCAN", "program": "dft", "known_error": "On alloys and other crystals with few anions or none in our tests, it missed measured formation enthalpies by 0.05 eV per atom and volumes by 1.5% on average. Its competing phases and elements may have used any of our builds. Put on one zero, their energies agreed within 0.13 meV per atom in nine of ten, but about one magnetic run in fifty ended in another state."}, "notes": ["A learned potential took the relaxation's first steps, and DFT finished it. No distortion of lower symmetry was looked for, except any that an order of spins or orbitals brings, so the crystal may be unstable against one.", "The hull is built from a list of measured and predicted phases of these elements, in the same method. Most of those were relaxed by a learned potential and then loosely by DFT, which in a few left the potential's cell as it was.", "In our tests the cohesive energies of 22 transition metals missed by 0.4 eV per atom on average, and a compound carries its elements' errors in proportion.", "The states at the Fermi level are averaged over about 0.1 eV.", "Our list of phases has no other structure of this formula, so none was compared."], "values": {"formation_energy_eV_per_atom": -0.893, "energy_above_hull_meV_per_atom": 71, "cohesive_energy_eV_per_atom": 5.36, "band_gap_eV": 0.0, "states_at_fermi_level_per_eV_per_atom": 0.46, "unenhanced_sommerfeld_coefficient_mJ_per_K2_per_mol_of_atoms": 1.09, "density_g_per_cm3": 4.63, "volume_Å3_per_atom": 14.96, "magnetic_order": "none", "dimensions_of_bonding": 3, "is_polar": false, "nearest_neighbours_Å": {"P–P": 2.47, "Si–Si": 2.47, "Ti–P": 2.56}, "neighbours": {"Ti": "2 P at 2.56 Å, 2 Si at 2.62 Å and 11 Ti at 2.67 to 3.26 Å", "Si": "2 Si at 2.47 Å and 8 Ti at 2.62 Å", "P": "2 P at 2.47 Å and 8 Ti at 2.56 Å"}, "lowest_mixture_of_other_formulas": [{"formula": "Ti6Si2P", "space_group": "P-62m", "share_of_atoms": 0.75, "formation_energy_eV_per_atom": -0.897, "structure_is_from": "OQMD"}, {"formula": "Ti2P", "space_group": "Pnma", "share_of_atoms": 0.25, "formation_energy_eV_per_atom": -1.165, "structure_is_from": "OQMD"}], "energy_above_that_mixture_meV_per_atom": 71}, "structure": {"cell": {"a": 6.03, "c": 4.937}, "sites": [["Ti", "8m", 0.1599, 0.3473, 0], ["Si", "2a", 0, 0, 0.25], ["P", "2c", 0.5, 0.5, 0.25]], "relaxed_in": "r²SCAN", "before_relaxation": {"source": "a calculated one from the Alexandria database", "space_group": "P4/mcc", "cell": {"a": 6.043, "c": 4.951}, "sites": [["Ti", "8m", 0.1599, 0.3473, 0], ["Si", "2a", 0, 0, 0.25], ["P", "2c", 0.5, 0.5, 0.25]]}}, "notes_on_the_results": {"notes": ["The formation energy is relative to ω-Ti (lower in r²SCAN than its usual form), diamond Si and black P (measured enthalpies usually start from red P or else from white P, which lies higher).", "No lower state came from starting with parallel spins."]}, "run_times": {"relaxation_and_ground_state": ["The learned potential PET-MAD, first guess at the structure, which DFT may not use (12 atoms): 12 s on 4 vCPUs (AMD EPYC).", "r²SCAN single point, 5 runs (12 atoms): from 7 s (160 k-points, light settings) to 17 s (448 k-points) on 4 vCPUs (AMD EPYC), summing to 61 s.", "r²SCAN relaxation (12 atoms, 200 k-points, 6 steps): 8 s on 16 vCPUs (AMD EPYC).", "r²SCAN single point with band energies (12 atoms, 250 k-points, bands at 138 k-points): 8 s on 16 vCPUs (AMD EPYC).", "Together these used 9.1 vCPU-minutes."]}}